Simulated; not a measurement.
{"material": "amorphous SiO₂/largely crystalline HfO₂ with an oxide layer of 50% Mg and 50% Sr", "family": "dipole layers between amorphous silica and largely crystalline hafnia", "design": {"dopant": "Mg", "codopant": "Sr", "share": 50}, "added_cations_1e14_per_cm2": {"Mg": 3.63, "Sr": 3.63}, "method": "Learned potentials made this structure. NEP89 quenched the two films, and PET-MAD relaxed them, and then, with every mass set to 25 u, melted the middle of the stack at 5000 K, held it at 3200 K for 4.5 ps, cooled it to 1400 K in 9 ps and then to 100 K, and relaxed it. r²SCAN at 500 eV (PAW, Γ point, dipole correction) then relaxed it for up to 12 steps, towards 0.12 eV/Å. Atoms tagged 0 stayed where the potentials put them, and those tagged 2 moved as one body. The undoped stacks' and crystalline oxides' values were calculated beforehand in the DFT code, with the same PAW files. A threshold shift is the vacuum step of a blank, which is the same stack with a layer of HfO₂, less this stack's.", "check_against_measurements": "This method missed its check: for six elements, differences between mean shifts were 0.32 V off, where 0.25 was allowed and predicting no change gives 0.44. That supports a large change's direction, and not its size. The other quantities are unchecked. Measured with Sr alone, in other stacks: the most negative of five caps of unknown dose (Kirsch et al., Applied Physics Letters, 2008), whose shifts were 0.25 to 0.6 V in size (Sivasubramani et al., VLSI Symposium 2007).", "limits": "There is no silicon channel, gate metal or fixed charge, and the layer was put at the interface by hand. The potentials have no explicit long-range electrostatics. PET-MAD's energies favour large dipoles more than r²SCAN's do, so it probably exaggerates differences between layers. The slab's free faces can set its gap. The melt's height is fixed by an assumed volume for each oxide, which the added thickness mostly repeats.", "note": "This is one small glass. Its step scatters from glass to glass by 0.6 to 1.2 V, depending on the layer, so only the mean of many is a prediction. A state's shares are as the DFT code divides it among the atoms, and another division would give other shares.", "zero_of_the_shifts": "The blank only adds HfO₂ to HfO₂, which should shift nothing, yet its vacuum step lies 0.26 ± 0.05 V from that of the stack with no layer, for an unknown cause. So the zero of these shifts is unsure by about that much, and those from the blank were mostly more negative than the measured ones.", "threshold_shift_of_all_cells_V": {"mean": -0.717, "standard_error": 0.08, "cells": 128, "mean_from_the_stack_with_no_layer": -0.452}, "r2SCAN": {"vacuum_step_hafnia_less_silica_eV": -0.554, "slab_gap_eV": 4.268, "highest_filled_state_shares": {"Si": 0.0, "O": 0.95, "Hf": 0.04, "Sr": 0.0, "Mg": 0.01}, "lowest_empty_state_shares": {"Si": 0.06, "O": 0.59, "Hf": 0.22, "Sr": 0.09, "Mg": 0.03}, "threshold_shift_V": -1.14, "largest_force_left_eV_per_angstrom": 0.896, "dopants": {"Mg": {"effective_coordination_number": 4.34, "oxygen_bond_angstrom": 2.024, "share_of_its_oxygens_on_Si": 0.61, "share_of_its_oxygens_on_Hf": 0.61}, "Sr": {"effective_coordination_number": 4.78, "oxygen_bond_angstrom": 2.542, "share_of_its_oxygens_on_Si": 0.67, "share_of_its_oxygens_on_Hf": 0.47}}, "Si_O_Si_bridges": 37, "oxygens_on_one_Si": 22, "O_O_bonds": 0}, "structure_from_the_learned_potentials": {"cell_angstrom": [10.5, 10.5, 29.0], "elements": "Si O O O O O Si O O O O O Si Si O Si O O O Si O O O Si O Si Si Si O O Si Si O Si Si Si O O O Si Si O Si O O Si O O O O O Si O Si O O O O Si O Si O Si O O O O O O O O O O O O O O O Hf Hf O O O O O Hf Hf Hf Hf O O O O O O O Hf O Hf Hf O Hf O Hf Hf O O O O O Hf O O O O O O Hf O O O Hf O O Hf Hf O Hf O O Hf O Hf Hf O Hf O O O O O O Hf Hf O O Sr Sr Mg O Sr Mg Mg O Sr O O Mg O O", "tags": "1101111100111111100001001000011101100010000010000010101010100010111001111112221212212121112122112122222122211121121221121211111222122122111222111111111111111111", "positions_angstrom": [[9.122, 2.21, 14.249], [4.822, 2.928, 15.509], [5.498, 1.942, 7.993], [7.901, 8.979, 16.235], [3.062, 9.992, 10.766], [1.784, 5.203, 10.335], [2.272, 6.54, 9.603], [1.312, 6.156, 12.813], [8.62, 5.064, 6.894], [3.021, 6.167, 8.2], [1.913, 1.504, 11.936], [5.576, 6.153, 14.183], [6.271, 8.41, 11.194], [3.494, 3.508, 16.177], [7.338, 9.324, 11.938], [10.411, 5.753, 16.573], [6.488, 6.781, 11.396], [2.45, 4.68, 5.991], [6.457, 4.384, 8.222], [3.416, 8.642, 6.455], [3.221, 0.674, 7.633], [8.113, 5.737, 9.568], [1.993, 8.897, 7.251], [6.089, 3.212, 7.171], [8.791, 5.995, 12.258], [8.752, 9.887, 7.516], [2.376, 6.126, 6.685], [6.188, 8.374, 8.006], [5.011, 3.895, 6.168], [3.927, 1.772, 10.127], [3.335, 8.63, 11.582], [3.359, 0.954, 11.438], [9.232, 0.253, 6.216], [7.677, 5.584, 11.166], [0.495, 2.228, 11.822], [0.744, 7.982, 7.777], [3.233, 3.182, 7.986], [9.786, 8.64, 7.688], [1.021, 7.536, 9.302], [7.53, 5.58, 8.01], [8.826, 3.444, 6.795], [0.48, 1.343, 7.834], [0.002, 1.269, 6.274], [3.533, 9.895, 5.424], [3.256, 7.328, 10.61], [3.462, 3.5, 6.387], [7.404, 2.807, 6.323], [4.726, 8.61, 7.388], [8.807, 0.345, 8.835], [3.287, 2.171, 5.48], [6.021, 5.861, 16.928], [3.953, 1.818, 8.535], [9.847, 1.72, 12.841], [2.821, 0.724, 6.027], [4.889, 8.613, 12.029], [9.991, 2.781, 5.867], [4.444, 0.987, 12.603], [9.069, 2.975, 8.337], [6.524, 9.083, 17.128], [6.768, 6.92, 7.587], [9.789, 1.638, 8.894], [0.836, 6.633, 6.847], [1.997, 4.961, 11.939], [7.237, 9.408, 7.342], [3.484, 4.63, 12.306], [10.331, 1.961, 10.366], [0.789, 3.797, 12.207], [3.229, 7.18, 5.774], [1.272, 0.677, 5.513], [6.802, 4.3, 11.659], [2.35, 2.424, 15.835], [6.125, 8.658, 9.595], [8.844, 5.691, 19.756], [6.144, 5.303, 19.653], [8.887, 1.621, 20.016], [10.11, 5.337, 23.526], [2.052, 5.343, 23.566], [7.62, 3.595, 21.758], [2.353, 8.812, 17.658], [0.904, 0.088, 23.146], [0.715, 6.888, 17.532], [10.147, 3.587, 21.569], [2.054, 8.836, 23.566], [9.117, 8.787, 19.917], [4.854, 5.349, 23.508], [10.326, 0.139, 19.411], [3.485, 8.842, 22.031], [1.299, 7.696, 14.223], [2.332, 5.341, 18.223], [1.121, 8.887, 19.281], [4.856, 1.848, 23.509], [3.54, 7.035, 17.951], [10.146, 7.089, 21.57], [4.895, 7.094, 21.549], [3.547, 10.353, 17.705], [3.672, 1.837, 19.905], [8.738, 5.345, 22.054], [3.222, 5.135, 15.963], [8.737, 1.845, 22.053], [0.905, 7.09, 23.148], [7.623, 7.097, 21.758], [6.145, 0.097, 23.141], [4.854, 8.846, 23.505], [4.63, 6.711, 15.83], [0.906, 3.588, 23.148], [2.366, 0.089, 21.748], [4.894, 3.592, 21.553], [3.988, 8.838, 19.9], [9.029, 0.3, 17.833], [0.973, 5.365, 19.633], [6.147, 3.596, 23.141], [10.148, 8.829, 14.426], [0.154, 6.131, 15.027], [7.294, 5.347, 23.57], [0.72, 1.805, 18.793], [2.369, 3.592, 21.751], [10.11, 8.845, 23.525], [9.649, 10.045, 16.0], [0.886, 9.858, 16.787], [2.056, 1.838, 23.566], [6.273, 0.117, 17.736], [6.147, 7.096, 23.138], [3.666, 5.299, 19.864], [6.379, 3.367, 17.873], [5.008, 7.015, 19.444], [7.587, 5.066, 18.23], [2.41, 8.645, 12.881], [3.486, 1.841, 22.034], [7.297, 1.848, 23.576], [7.619, 0.098, 21.759], [4.967, 3.496, 19.418], [7.294, 8.848, 23.572], [3.485, 5.344, 22.033], [4.717, 0.222, 19.354], [2.366, 7.092, 21.746], [8.737, 8.847, 22.052], [2.67, 7.957, 15.65], [0.702, 4.411, 17.089], [3.527, 3.645, 17.881], [4.893, 0.095, 21.552], [10.114, 1.839, 23.522], [10.145, 0.085, 21.567], [10.281, 7.161, 19.536], [7.655, 1.759, 18.442], [8.83, 5.896, 16.84], [9.937, 1.479, 15.482], [6.797, 1.359, 11.975], [6.796, 4.101, 15.132], [5.212, 5.394, 12.375], [7.59, 1.719, 14.211], [7.826, 7.804, 13.876], [10.124, 5.095, 13.36], [10.339, 3.536, 19.538], [6.138, 1.74, 19.748], [4.054, 0.641, 15.164], [5.376, 8.663, 16.028], [8.822, 3.426, 18.16], [0.725, 2.374, 16.879], [6.358, 8.143, 18.464], [9.189, 3.794, 14.432]]}, "structure_after_r2SCAN": {"cell_angstrom": [10.5, 10.5, 29.0], "elements": "Si O O O O O Si O O O O O Si Si O Si O O O Si O O O Si O Si Si Si O O Si Si O Si Si Si O O O Si Si O Si O O Si O O O O O Si O Si O O O O Si O Si O Si O O O O O O O O O O O O O O O Hf Hf O O O O O Hf Hf Hf Hf O O O O O O O Hf O Hf Hf O Hf O Hf Hf O O O O O Hf O O O O O O Hf O O O Hf O O Hf Hf O Hf O O Hf O Hf Hf O Hf O O O O O O Hf Hf O O Sr Sr Mg O Sr Mg Mg O Sr O O Mg O O", "tags": "1101111100111111100001001000011101100010000010000010101010100010111001111112221212212121112122112122222122211121121221121211111222122122111222111111111111111111", "positions_angstrom": [[9.19, 1.852, 14.149], [4.872, 2.19, 15.332], [5.498, 1.942, 7.993], [8.099, 8.449, 16.064], [3.217, 9.784, 10.652], [1.672, 5.097, 10.261], [2.22, 6.45, 9.595], [1.438, 5.891, 12.798], [8.62, 5.064, 6.894], [3.021, 6.167, 8.2], [1.978, 1.223, 11.848], [5.636, 5.701, 13.9], [6.307, 8.181, 11.166], [3.573, 2.9, 15.928], [7.406, 9.05, 11.905], [10.638, 5.427, 16.455], [6.544, 6.554, 11.277], [2.45, 4.68, 5.991], [6.457, 4.384, 8.222], [3.416, 8.642, 6.455], [3.221, 0.674, 7.633], [8.217, 5.68, 9.501], [1.993, 8.897, 7.251], [6.089, 3.212, 7.171], [8.868, 5.712, 12.176], [8.752, 9.887, 7.516], [2.376, 6.126, 6.685], [6.188, 8.374, 8.006], [5.011, 3.895, 6.168], [3.936, 1.685, 10.11], [3.396, 8.461, 11.563], [3.446, 0.745, 11.356], [9.232, 0.253, 6.216], [7.762, 5.374, 11.061], [0.59, 1.996, 11.786], [0.744, 7.982, 7.777], [3.233, 3.182, 7.986], [9.786, 8.64, 7.688], [1.02, 7.511, 9.3], [7.53, 5.58, 8.01], [8.826, 3.444, 6.795], [0.48, 1.343, 7.834], [0.002, 1.269, 6.274], [3.533, 9.895, 5.424], [3.234, 7.131, 10.648], [3.462, 3.5, 6.387], [7.404, 2.807, 6.323], [4.726, 8.61, 7.388], [8.807, 0.345, 8.835], [3.287, 2.171, 5.48], [6.383, 5.382, 16.529], [3.953, 1.818, 8.535], [9.965, 1.411, 12.764], [2.821, 0.724, 6.027], [4.94, 8.347, 12.038], [9.991, 2.781, 5.867], [4.55, 0.723, 12.489], [9.069, 2.975, 8.337], [6.685, 8.565, 16.885], [6.768, 6.92, 7.587], [9.789, 1.638, 8.894], [0.836, 6.633, 6.847], [2.036, 4.727, 11.821], [7.237, 9.408, 7.342], [3.535, 4.322, 12.014], [10.386, 1.903, 10.335], [0.877, 3.556, 12.179], [3.229, 7.18, 5.774], [1.272, 0.677, 5.513], [6.894, 4.054, 11.437], [2.342, 1.932, 15.562], [6.106, 8.588, 9.602], [8.885, 4.985, 19.616], [6.227, 4.764, 19.323], [8.942, 1.13, 19.726], [10.146, 4.758, 23.245], [2.089, 4.764, 23.285], [7.657, 3.016, 21.477], [2.545, 8.252, 17.538], [0.941, -0.492, 22.865], [1.148, 6.404, 17.317], [10.183, 3.007, 21.288], [2.09, 8.257, 23.285], [9.132, 8.199, 19.636], [4.89, 4.77, 23.226], [10.407, -0.392, 19.192], [3.521, 8.262, 21.75], [1.383, 7.439, 14.121], [2.486, 4.788, 17.99], [1.122, 8.378, 18.988], [4.892, 1.269, 23.228], [3.788, 6.45, 17.668], [10.183, 6.51, 21.289], [4.932, 6.514, 21.268], [3.692, 9.839, 17.428], [3.764, 1.253, 19.615], [8.774, 4.765, 21.773], [3.484, 4.544, 15.692], [8.773, 1.266, 21.772], [0.941, 6.51, 22.867], [7.659, 6.517, 21.477], [6.182, -0.482, 22.86], [4.891, 8.267, 23.224], [4.776, 6.218, 15.584], [0.942, 3.009, 22.867], [2.403, -0.49, 21.467], [4.931, 3.013, 21.272], [3.954, 8.276, 19.571], [9.162, -0.236, 17.6], [1.026, 4.79, 19.292], [6.183, 3.016, 22.86], [10.171, 8.51, 14.095], [0.031, 5.932, 14.937], [7.331, 4.767, 23.289], [0.791, 1.267, 18.541], [2.405, 3.013, 21.47], [10.146, 8.266, 23.244], [9.806, 9.592, 15.774], [1.08, 9.167, 16.383], [2.093, 1.259, 23.284], [6.42, -0.409, 17.463], [6.183, 6.517, 22.857], [3.762, 4.742, 19.606], [6.476, 2.853, 17.611], [5.127, 6.485, 19.222], [7.702, 4.548, 17.968], [2.444, 8.565, 12.846], [3.522, 1.262, 21.753], [7.334, 1.269, 23.295], [7.655, -0.481, 21.478], [5.053, 2.914, 19.144], [7.331, 8.269, 23.29], [3.521, 4.765, 21.752], [4.835, -0.33, 19.074], [2.402, 6.512, 21.465], [8.773, 8.268, 21.771], [2.91, 7.448, 15.414], [0.851, 4.004, 16.719], [3.596, 3.05, 17.629], [4.93, -0.484, 21.271], [10.151, 1.259, 23.241], [10.181, -0.494, 21.286], [10.23, 6.566, 19.171], [7.756, 1.234, 18.136], [9.302, 5.786, 17.304], [9.994, 1.07, 15.343], [6.888, 0.995, 11.838], [6.69, 3.542, 14.833], [5.262, 5.075, 12.093], [7.678, 1.325, 14.041], [7.846, 7.427, 13.775], [10.161, 4.8, 13.318], [10.357, 3.003, 19.296], [6.236, 1.196, 19.453], [3.961, -0.024, 14.927], [5.594, 8.148, 15.735], [8.949, 2.915, 17.753], [0.754, 1.982, 16.669], [6.42, 7.645, 18.228], [9.208, 3.441, 14.34]]}, "run_times": ["melt and quench of 2 cells with the learned potential PET-MAD, 64 runs (160 atoms): 1,977 to 6,755 s each on 4 vCPUs (AMD EPYC, Intel Xeon).", "r²SCAN relaxation, 128 runs (160 atoms): 87 to 1,146 s each on 16 vCPUs (AMD EPYC, Intel Xeon).", "HSE06 single point, 4 runs (160 atoms): 406 to 487 s each on 16 vCPUs (AMD EPYC)."]}